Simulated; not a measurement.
{"formula": "Sr2Sn(Se4)(OH)6·6H2O", "space_group": "P-1", "property": "spin–orbit splittings at the band edges", "method": {"name": "r²SCAN with spin–orbit coupling", "program": "dft", "known_error": "In our tests on 11 semiconductors with no atom heavier than tellurium, r²SCAN's split-off energies were typically 5% under the measured ones (in Carrier and Wei, arXiv:cond-mat/0403409), while its gaps are usually too narrow, and its spin splittings have had only one test against measurement (Sakano et al., arXiv:1205.3005)."}, "notes": ["The bands, and so the gap, were made self-consistent with spin–orbit coupling, with no atom moved.", "The crystal has an inversion, which with time reversal keeps every level twofold, so no band's spins are split.", "Coordinates of k are in the reciprocal axes of the conventional cell."], "caution": "The crystal's structure or ground state is in some doubt; see the notes after the results.", "values": {"r²SCAN_gap_without_the_coupling_eV": 0.82, "r²SCAN_gap_with_the_coupling_eV": 0.82, "valence_top_at": "Γ", "conduction_bottom_at": "zone-boundary point k = (0.5, −0.5, 0)", "valence_spin_splitting_meV": 0, "valence_spin_splitting_coefficient_α_eV_Å": 0, "conduction_spin_splitting_meV": 0, "conduction_spin_splitting_coefficient_α_eV_Å": 0}, "structure": {"cell": {"a": 5.903, "b": 8.368, "c": 9.376, "alpha": 96.87, "beta": 104.98, "gamma": 110.17}, "sites": [["Sr", "2i", 0.3358, 0.7035, 0.9626], ["Sn", "1a", 0, 0, 0], ["O", "2i", 0.1266, 0.8437, 0.1278], ["O", "2i", 0.1446, 0.6363, 0.665], ["O", "2i", 0.1592, 0.4954, 0.1374], ["O", "2i", 0.2583, 0.9888, 0.8928], ["O", "2i", 0.2895, 0.2256, 0.142], ["O", "2i", 0.3052, 0.3822, 0.8575], ["H", "2i", 0.0126, 0.3559, 0.3925], ["H", "2i", 0.1337, 0.2997, 0.8531], ["H", "2i", 0.2176, 0.9053, 0.2329], ["H", "2i", 0.2049, 0.9813, 0.7845], ["H", "2i", 0.2235, 0.3997, 0.1384], ["H", "2i", 0.2377, 0.5644, 0.2417], ["H", "2i", 0.2529, 0.6586, 0.6009], ["H", "2i", 0.3159, 0.2311, 0.2501], ["H", "2i", 0.3081, 0.3681, 0.7531], ["Se", "2i", 0.215, 0.0087, 0.5155], ["Se", "2i", 0.4105, 0.3062, 0.5212]], "relaxed_in": "r²SCAN+rVV10", "starting_structure": "a calculated one from the Materials Project"}, "ground_state": {"method": "r²SCAN+rVV10", "program": "dft", "energy_above_hull_meV_per_atom": 0, "magnetic_order": "none"}, "notes_on_the_results": {"notes": ["Without the coupling, neither edge is a threefold level that lies clear of the other bands, so no split-off energy is given.", "The remaining notes are on the crystal's structure and ground state.", "At its size, the gap in r²SCAN+rVV10 is typically 20 to 40% too narrow, by our tests, and can be under half the real one."]}, "run_times": {"this_property": ["r²SCAN single point, 2 runs (37 atoms): 9 s (24 k-points) and 26 s (112 k-points) on 16 vCPUs (AMD EPYC).", "r²SCAN single point with band energies, 3 runs (37 atoms, 72 k-points): from 14 s (bands at 30 k-points) to 28 s (bands at 215 k-points) on 16 vCPUs (AMD EPYC), summing to 58 s.", "r²SCAN+SOC single point with band energies (37 atoms, 48 k-points, with a search for the band edges over many further k-points): 54 s on 16 vCPUs (AMD EPYC).", "Together these used 39 vCPU-minutes."]}}